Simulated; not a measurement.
{"material": "NiZn on AlN(000-1)", "family": "contacts to nitride semiconductors", "design": {"semiconductor": "AlN", "face": "(000-1)", "contact": "NiZn"}, "name": "NiZn on AlN(000-1)", "semiconductor": "AlN", "semiconductor_face": "(000-1)", "contact": "NiZn", "contact_structure": "relaxed from COD 1538139", "contact_space_group": "P4/mmm", "spin": "none, so any magnetic order is left out", "terminating_element": null, "segregated_element": null, "method": "Periodic cells of alternating semiconductor and contact, each with two interfaces and its own orientation of the contact, which takes the strain. The learned potential PET-MAD chose each cell's endings and arrangement. Our DFT code then relaxed all but the semiconductor's middle in r²SCAN (PAW, 480 eV). A barrier joins r²SCAN's Fermi level to the bulk's HSE06 band edges through the electrostatic potential in that middle, with spin–orbit coupling in the valence edge. It is the named face's, and the interface energy is the mean of that face's and the opposite one's. The interface energy is against the bulk semiconductor and the strained contact, whose strain energy is the learned potential's, at the chemical potentials given, which are in the middle of any range that is left free, and against the pure element for any added atoms. That with no reservoir has each cell at the potentials that favour it least, of those that the two crystals allow. A relaxation has settled once its forces are under 0.12 eV/Å and the next step promises under 0.03 eV, or once they are under 0.35 eV/Å and two steps have gained under 0.03 eV.", "check_against_measurements": {"summary": "This method failed its comparison with measurements on such contacts. Against published electron barriers of 13 contacts on GaN and AlN, it was 1.16 eV off (root mean square), though studies of n-type and p-type layers differ by more than that among themselves. Within one study, the difference between two contacts was 1.00 eV off, which is worse than the 0.42 eV of predicting none. AlGaN₂, BN, most compounds and interface energies are unchecked. That comparison came before the search was made to favour stoichiometric faces, and a rerun of most of its cases was still worse than predicting none. The calculated gaps of GaN and AlN are 3.15 and 5.61 eV, against a measured 3.43 (Liu et al., MRS Proceedings) and 6.02 (Physical Review B 82, 075208, 2010). So these values are this method's, and aren't known to be a real contact's.", "properties": {}}, "notes": ["on this polar face the barrier is rough, as the potential's slope in the semiconductor's middle is followed in a straight line to the face", "every interface is clean and at 0 K; the search lets the outer 3 to 4 Å of each crystal mix, which for a reactive metal can take up most or all of the contact, as that may be only 11 Å thick", "the search is short and can miss the lowest arrangement, and the barriers have no image lowering or band bending", "the k-mesh is shifted to leave out the zone's centre, so states at a band's very edge aren't sampled; a negative barrier means that the Fermi level lies in the band, and its size is rough", "VASP supplied the band edges' small steps from the k-mesh to the true extrema, and the spin–orbit shift", "in choosing the cells, any more or less N than a stoichiometric face has was priced at whichever end of the semiconductor's range of chemical potentials favours it least", "the search could add or remove outer atoms, so the element that meets the contact needn't be the one that usually ends this face"], "electron_barrier_eV": 3.51, "hole_barrier_eV": 2.1, "hse06_band_gap_eV": 5.61, "interface_energy_J_per_m2": 2.0, "interface_energy_with_no_reservoir_J_per_m2": 2.17, "values_are": "means over the cells", "cells_without_a_result": 0, "barrier_standard_error_eV": 0.14, "barrier_standard_error_is": "from the 0.27 eV by which such a contact's cells usually scatter", "chemical_potentials_against_the_elements_eV": {"Al": -1.63, "N": -1.63, "Ni": -0.25, "Zn": -0.25}, "cells": [{"contact_face": "(101)", "contact_strains_percent": [0.0, -0.9], "area_angstrom2": 66.8, "formula": "Al72N72Ni38Zn42", "electron_barrier_eV": 3.55, "hole_barrier_eV": 2.05, "interface_energy_J_per_m2": 1.9, "rough_electron_barrier_at_the_opposite_face_eV": 2.91, "k_mesh": [6, 2, 1], "largest_force_eV_per_angstrom": 0.082, "relaxation_settled": true, "thickest_mixed_layer_angstrom": 0.0, "contact_atoms": 80, "contact_atoms_over_3.6_angstrom_from_the_semiconductors": 60, "structure_from_the_learned_potential": {"lattice_angstrom": [[4.659, -2.69, 0.0], [6.212, 10.759, 0.0], [-0.415, -5.552, 37.157]], "species": ["Zn", "Zn", "Zn", "Zn", "Zn", "Zn", "Ni", "Ni", "Ni", "Ni", "Ni", "Ni", "Ni", "Ni", "Ni", "Ni", "Zn", "Zn", "Zn", "Ni", "Zn", "Zn", "Zn", "Ni", "Al", "Al", "Al", "Al", "Al", "Al", "Al", "Al", "N", "N", "N", "N", "N", "N", "N", "N", "Al", "Al", "Al", "Al", "Al", "Al", "Al", "Al", "N", "N", "N", "N", "N", "N", "N", "N", "Al", "Al", "Al", "Al", "Al", "Al", "Al", "Al", "N", "N", "N", "N", "N", "N", "N", "N", "Al", "Al", "Al", "Al", "Al", "Al", "Al", "Al", "N", "N", "N", "N", "N", "N", "N", "N", "Al", "Al", "Al", "Al", "Al", "Al", "Al", "Al", "N", "N", "N", "N", "N", "N", "N", "N", "Al", "Al", "Al", "Al", "Al", "Al", "Al", "Al", "N", "N", "N", "N", "N", "N", "N", "N", "Al", "Al", "Al", "Al", "Al", "Al", "Al", "Al", "N", "N", "N", "N", "N", "N", "N", "N", "Al", "Al", "Al", "Al", "Al", "Al", "Al", "Al", "N", "N", "N", "N", "N", "N", "N", "N", "Al", "Al", "Al", "Al", "Al", "Al", "Al", "Al", "N", "N", "N", "N", "N", "N", "N", "N", "Ni", "Zn", "Zn", "Ni", "Zn", "Zn", "Zn", "Zn", "Ni", "Ni", "Ni", "Ni", "Ni", "Ni", "Zn", "Zn", "Zn", "Zn", "Zn", "Zn", "Ni", "Zn", "Ni", "Zn", "Ni", "Zn", "Ni", "Zn", "Ni", "Zn", "Ni", "Zn", "Ni", "Zn", "Ni", "Zn", "Ni", "Zn", "Ni", "Zn", "Ni", "Zn", "Ni", "Zn", "Ni", "Zn", "Ni", "Zn", "Ni", "Zn", "Ni", "Zn", "Ni", "Zn", "Ni", "Zn"], "cartesian_positions_angstrom": [[4.832, 0.458, -14.753], [6.651, 8.958, -14.746], [6.938, 4.007, -14.772], [4.592, 5.382, -14.756], [2.562, 1.764, -14.748], [9.024, 7.605, -14.726], [7.067, 1.544, -14.783], [6.823, 6.487, -14.77], [2.655, -0.687, -14.748], [9.121, 5.157, -14.764], [5.011, -2.005, -14.736], [4.735, 2.931, -14.764], [6.115, -0.076, -12.793], [7.923, 8.45, -12.754], [5.864, 4.852, -12.743], [8.176, 3.518, -12.681], [5.739, 7.3, -12.687], [5.997, 2.369, -12.684], [3.92, -1.203, -12.647], [10.262, 7.091, -12.611], [1.584, 0.146, -12.628], [3.641, 3.741, -12.639], [8.04, 5.986, -12.619], [3.788, 1.273, -12.589], [6.209, -0.011, -10.34], [7.772, 8.085, -10.325], [6.196, 5.354, -10.31], [7.777, 2.725, -10.294], [10.846, 8.035, -10.256], [3.127, 0.037, -10.252], [4.647, 2.66, -10.239], [4.673, 8.081, -10.225], [7.755, 6.275, -9.703], [3.103, 3.601, -9.702], [1.536, 0.884, -9.684], [3.108, -1.772, -9.676], [6.199, 3.571, -9.667], [4.671, 6.286, -9.66], [6.221, 8.952, -9.633], [4.68, 0.888, -9.632], [7.759, 6.279, -7.761], [3.101, 3.59, -7.763], [1.549, 0.898, -7.755], [3.104, -1.789, -7.75], [6.211, 3.585, -7.748], [4.662, 6.275, -7.743], [6.218, 8.964, -7.727], [4.667, 0.893, -7.728], [6.215, 5.379, -7.179], [3.106, 5.378, -7.181], [9.312, 5.381, -7.18], [4.658, -2.686, -7.176], [3.103, 0.001, -7.177], [7.77, 8.065, -7.174], [4.654, 2.694, -7.179], [1.561, 2.686, -7.174], [0.0, 0.002, -5.265], [6.216, -0.001, -5.265], [7.765, 2.688, -5.268], [4.656, 8.07, -5.266], [3.105, 0.0, -5.265], [4.657, 2.692, -5.267], [6.214, 5.379, -5.267], [7.768, 8.067, -5.264], [3.106, -1.793, -4.686], [4.66, 0.896, -4.69], [6.212, 3.585, -4.689], [7.764, 6.275, -4.685], [1.553, 0.896, -4.685], [3.106, 3.587, -4.685], [4.659, 6.276, -4.69], [6.212, 8.965, -4.69], [3.106, -1.793, -2.781], [4.659, 0.897, -2.781], [6.212, 3.586, -2.781], [7.765, 6.276, -2.781], [1.553, 0.897, -2.781], [3.106, 3.586, -2.781], [4.659, 6.276, -2.781], [6.212, 8.966, -2.781], [0.0, 0.0, -2.193], [6.212, 0.0, -2.193], [7.765, 2.69, -2.193], [4.659, 8.069, -2.193], [3.106, 0.0, -2.193], [4.659, 2.69, -2.193], [6.212, 5.38, -2.193], [7.765, 8.069, -2.193], [0.0, 0.0, -0.294], [6.212, 0.0, -0.294], [7.765, 2.69, -0.294], [4.659, 8.069, -0.294], [3.106, 0.0, -0.294], [4.659, 2.69, -0.294], [6.212, 5.38, -0.294], [7.765, 8.069, -0.294], [3.106, -1.793, 0.294], [4.659, 0.897, 0.294], [6.212, 3.586, 0.294], [7.765, 6.276, 0.294], [1.553, 0.897, 0.294], [3.106, 3.586, 0.294], [4.659, 6.276, 0.294], [6.212, 8.966, 0.294], [3.106, -1.793, 2.193], [4.659, 0.897, 2.193], [6.212, 3.586, 2.193], [7.765, 6.276, 2.193], [1.553, 0.897, 2.193], [3.106, 3.586, 2.193], [4.659, 6.276, 2.193], [6.212, 8.966, 2.193], [0.0, 0.0, 2.781], [6.212, 0.0, 2.781], [7.765, 2.69, 2.781], [4.659, 8.069, 2.781], [3.106, 0.0, 2.781], [4.659, 2.69, 2.781], [6.212, 5.38, 2.781], [7.765, 8.069, 2.781], [-0.002, -0.002, 4.677], [6.213, 0.002, 4.682], [7.768, 2.69, 4.683], [4.658, 8.066, 4.682], [3.107, 0.002, 4.68], [4.663, 2.693, 4.68], [6.213, 5.378, 4.683], [7.762, 8.068, 4.682], [3.103, -1.794, 5.262], [4.66, 0.903, 5.27], [6.217, 3.586, 5.285], [7.764, 6.271, 5.277], [1.55, 0.896, 5.263], [3.111, 3.588, 5.275], [4.661, 6.273, 5.284], [6.206, 8.963, 5.274], [3.102, -1.79, 7.157], [1.546, 0.894, 7.159], [4.66, 0.906, 7.168], [3.116, 3.585, 7.172], [7.767, 6.272, 7.176], [6.2, 8.966, 7.174], [4.663, 6.27, 7.185], [6.219, 3.588, 7.188], [1.558, 2.691, 7.738], [3.105, 0.004, 7.733], [7.759, 8.069, 7.745], [10.86, 8.072, 7.756], [3.11, 5.372, 7.79], [4.668, 2.697, 7.786], [4.653, 8.057, 7.785], [6.219, 5.381, 7.796], [6.205, -0.012, 9.62], [7.755, 8.09, 9.629], [3.103, 0.004, 9.629], [3.106, 5.355, 9.687], [4.64, -2.676, 9.664], [4.675, 2.686, 9.693], [4.657, 8.056, 9.69], [6.234, 5.396, 9.697], [1.545, 0.891, 10.185], [4.67, 0.886, 10.194], [6.199, 8.973, 10.21], [3.089, -1.776, 10.214], [3.102, 3.56, 10.26], [6.231, 3.595, 10.277], [7.785, 6.301, 10.266], [4.658, 6.254, 10.287], [1.878, 0.801, 12.041], [2.769, 3.03, 12.102], [8.269, 6.859, 12.078], [2.704, -1.554, 12.076], [4.498, 0.504, 12.105], [6.424, 9.184, 12.139], [4.557, 5.938, 12.197], [6.429, 3.799, 12.189], [5.861, -0.181, 14.011], [3.35, 1.255, 14.074], [9.779, 7.043, 14.079], [7.618, 8.309, 14.086], [7.807, 3.431, 14.165], [5.481, 4.793, 14.166], [5.608, 2.285, 14.148], [5.384, 7.309, 14.184], [1.196, -0.001, 14.154], [3.636, -1.2, 14.205], [7.65, 5.845, 14.229], [3.344, 3.73, 14.324], [4.872, -1.744, 16.236], [2.391, 2.104, 16.204], [8.979, 5.456, 16.277], [6.516, 9.25, 16.143], [6.89, 1.881, 16.299], [4.454, 5.68, 16.235], [2.499, -0.364, 16.256], [4.716, 0.718, 16.12], [6.659, 6.802, 16.263], [8.862, 7.936, 16.204], [4.616, 3.183, 16.293], [6.785, 4.338, 16.244], [10.21, 7.537, 18.245], [1.534, 0.616, 18.302], [8.134, 3.965, 18.3], [5.675, 7.777, 18.307], [6.04, 0.382, 18.251], [3.6, 4.184, 18.314], [7.856, 8.901, 18.251], [3.862, -0.754, 18.274], [5.798, 5.314, 18.293], [8.0, 6.442, 18.312], [3.748, 1.702, 18.247], [5.938, 2.855, 18.344], [9.333, 6.043, 20.348], [6.87, 9.856, 20.329], [7.274, 2.453, 20.378], [4.806, 6.268, 20.36], [5.182, -1.124, 20.348], [2.727, 2.666, 20.311], [7.004, 7.392, 20.369], [9.201, 8.498, 20.31], [4.926, 3.809, 20.37], [7.128, 4.92, 20.354], [2.871, 0.205, 20.334], [5.062, 1.337, 20.338]]}, "structure_relaxed_in_r2scan": {"lattice_angstrom": [[4.659, -2.69, 0.0], [6.212, 10.759, 0.0], [-0.496, -5.592, 37.162]], "species": ["Zn", "Zn", "Zn", "Zn", "Zn", "Zn", "Ni", "Ni", "Ni", "Ni", "Ni", "Ni", "Ni", "Ni", "Ni", "Ni", "Zn", "Zn", "Zn", "Ni", "Zn", "Zn", "Zn", "Ni", "Al", "Al", "Al", "Al", "Al", "Al", "Al", "Al", "N", "N", "N", "N", "N", "N", "N", "N", "Al", "Al", "Al", "Al", "Al", "Al", "Al", "Al", "N", "N", "N", "N", "N", "N", "N", "N", "Al", "Al", "Al", "Al", "Al", "Al", "Al", "Al", "N", "N", "N", "N", "N", "N", "N", "N", "Al", "Al", "Al", "Al", "Al", "Al", "Al", "Al", "N", "N", "N", "N", "N", "N", "N", "N", "Al", "Al", "Al", "Al", "Al", "Al", "Al", "Al", "N", "N", "N", "N", "N", "N", "N", "N", "Al", "Al", "Al", "Al", "Al", "Al", "Al", "Al", "N", "N", "N", "N", "N", "N", "N", "N", "Al", "Al", "Al", "Al", "Al", "Al", "Al", "Al", "N", "N", "N", "N", "N", "N", "N", "N", "Al", "Al", "Al", "Al", "Al", "Al", "Al", "Al", "N", "N", "N", "N", "N", "N", "N", "N", "Al", "Al", "Al", "Al", "Al", "Al", "Al", "Al", "N", "N", "N", "N", "N", "N", "N", "N", "Ni", "Zn", "Zn", "Ni", "Zn", "Zn", "Zn", "Zn", "Ni", "Ni", "Ni", "Ni", "Ni", "Ni", "Zn", "Zn", "Zn", "Zn", "Zn", "Zn", "Ni", "Zn", "Ni", "Zn", "Ni", "Zn", "Ni", "Zn", "Ni", "Zn", "Ni", "Zn", "Ni", "Zn", "Ni", "Zn", "Ni", "Zn", "Ni", "Zn", "Ni", "Zn", "Ni", "Zn", "Ni", "Zn", "Ni", "Zn", "Ni", "Zn", "Ni", "Zn", "Ni", "Zn", "Ni", "Zn"], "cartesian_positions_angstrom": [[4.884, 0.444, -14.737], [6.703, 8.947, -14.74], [6.988, 3.999, -14.775], [4.639, 5.366, -14.766], [2.606, 1.758, -14.73], [9.067, 7.59, -14.723], [7.11, 1.534, -14.811], [6.863, 6.476, -14.795], [2.703, -0.701, -14.763], [9.177, 5.141, -14.776], [5.054, -2.021, -14.752], [4.787, 2.914, -14.782], [6.138, -0.123, -12.763], [7.948, 8.398, -12.745], [5.884, 4.802, -12.737], [8.209, 3.463, -12.693], [5.767, 7.252, -12.694], [6.027, 2.323, -12.695], [3.942, -1.25, -12.66], [10.289, 7.043, -12.608], [1.612, 0.098, -12.648], [3.667, 3.692, -12.663], [8.065, 5.932, -12.65], [3.819, 1.222, -12.578], [6.2, -0.006, -10.346], [7.765, 8.09, -10.341], [6.186, 5.352, -10.333], [7.774, 2.729, -10.32], [10.842, 8.034, -10.273], [3.123, 0.045, -10.255], [4.639, 2.667, -10.234], [4.665, 8.091, -10.219], [7.744, 6.28, -9.695], [3.095, 3.605, -9.694], [1.531, 0.889, -9.677], [3.106, -1.768, -9.676], [6.197, 3.571, -9.664], [4.667, 6.292, -9.659], [6.216, 8.955, -9.625], [4.672, 0.896, -9.623], [7.751, 6.282, -7.775], [3.096, 3.596, -7.776], [1.543, 0.9, -7.766], [3.1, -1.786, -7.765], [6.207, 3.588, -7.761], [4.656, 6.278, -7.757], [6.212, 8.968, -7.737], [4.659, 0.898, -7.735], [6.208, 5.382, -7.173], [3.101, 5.382, -7.173], [9.305, 5.385, -7.174], [4.652, -2.683, -7.168], [3.096, 0.004, -7.17], [7.766, 8.069, -7.169], [4.649, 2.699, -7.173], [1.555, 2.69, -7.169], [-0.004, 0.004, -5.268], [6.213, 0.001, -5.268], [7.762, 2.691, -5.271], [4.652, 8.071, -5.271], [3.1, 0.002, -5.268], [4.654, 2.695, -5.27], [6.21, 5.381, -5.271], [7.765, 8.069, -5.268], [3.103, -1.791, -4.68], [4.657, 0.899, -4.686], [6.21, 3.588, -4.683], [7.762, 6.277, -4.68], [1.55, 0.898, -4.68], [3.104, 3.589, -4.68], [4.656, 6.278, -4.684], [6.209, 8.967, -4.686], [3.106, -1.793, -2.781], [4.659, 0.897, -2.781], [6.212, 3.586, -2.781], [7.765, 6.276, -2.781], [1.553, 0.897, -2.781], [3.106, 3.586, -2.781], [4.659, 6.276, -2.781], [6.212, 8.966, -2.781], [0.0, 0.0, -2.193], [6.212, 0.0, -2.193], [7.765, 2.69, -2.193], [4.659, 8.069, -2.193], [3.106, 0.0, -2.193], [4.659, 2.69, -2.193], [6.212, 5.38, -2.193], [7.765, 8.069, -2.193], [0.0, 0.0, -0.294], [6.212, 0.0, -0.294], [7.765, 2.69, -0.294], [4.659, 8.069, -0.294], [3.106, 0.0, -0.294], [4.659, 2.69, -0.294], [6.212, 5.38, -0.294], [7.765, 8.069, -0.294], [3.106, -1.793, 0.294], [4.659, 0.897, 0.294], [6.212, 3.586, 0.294], [7.765, 6.276, 0.294], [1.553, 0.897, 0.294], [3.106, 3.586, 0.294], [4.659, 6.276, 0.294], [6.212, 8.966, 0.294], [3.106, -1.793, 2.193], [4.659, 0.897, 2.193], [6.212, 3.586, 2.193], [7.765, 6.276, 2.193], [1.553, 0.897, 2.193], [3.106, 3.586, 2.193], [4.659, 6.276, 2.193], [6.212, 8.966, 2.193], [0.0, 0.0, 2.781], [6.212, 0.0, 2.781], [7.765, 2.69, 2.781], [4.659, 8.069, 2.781], [3.106, 0.0, 2.781], [4.659, 2.69, 2.781], [6.212, 5.38, 2.781], [7.765, 8.069, 2.781], [-0.002, 0.002, 4.682], [6.214, 0.006, 4.686], [7.769, 2.694, 4.687], [4.66, 8.069, 4.686], [3.108, 0.006, 4.684], [4.665, 2.696, 4.684], [6.215, 5.382, 4.687], [7.763, 8.071, 4.686], [3.104, -1.79, 5.256], [4.662, 0.907, 5.264], [6.219, 3.592, 5.281], [7.767, 6.275, 5.272], [1.551, 0.901, 5.256], [3.114, 3.592, 5.269], [4.663, 6.276, 5.28], [6.208, 8.967, 5.268], [3.106, -1.783, 7.157], [1.55, 0.901, 7.158], [4.663, 0.913, 7.17], [3.12, 3.592, 7.172], [7.771, 6.279, 7.178], [6.204, 8.972, 7.175], [4.666, 6.277, 7.189], [6.223, 3.596, 7.191], [1.562, 2.699, 7.724], [3.108, 0.011, 7.72], [7.763, 8.076, 7.735], [10.864, 8.079, 7.738], [3.113, 5.38, 7.781], [4.672, 2.706, 7.776], [4.656, 8.065, 7.777], [6.224, 5.39, 7.789], [6.207, -0.003, 9.617], [7.763, 8.104, 9.63], [3.1, 0.012, 9.626], [3.112, 5.366, 9.688], [4.641, -2.664, 9.653], [4.679, 2.696, 9.696], [4.661, 8.068, 9.694], [6.242, 5.408, 9.701], [1.545, 0.902, 10.161], [4.67, 0.896, 10.172], [6.205, 8.986, 10.194], [3.097, -1.763, 10.192], [3.105, 3.571, 10.249], [6.238, 3.607, 10.268], [7.793, 6.316, 10.266], [4.664, 6.266, 10.275], [1.869, 0.858, 12.03], [2.788, 3.032, 12.093], [8.31, 6.898, 12.072], [2.721, -1.53, 12.073], [4.5, 0.455, 12.078], [6.461, 9.237, 12.118], [4.565, 5.935, 12.187], [6.46, 3.836, 12.182], [5.887, -0.147, 13.993], [3.389, 1.304, 14.039], [9.817, 7.083, 14.064], [7.64, 8.346, 14.074], [7.835, 3.477, 14.151], [5.515, 4.835, 14.152], [5.64, 2.321, 14.141], [5.409, 7.346, 14.175], [1.23, 0.026, 14.13], [3.666, -1.167, 14.18], [7.685, 5.892, 14.238], [3.372, 3.772, 14.308], [4.853, -1.777, 16.214], [2.378, 2.067, 16.175], [8.966, 5.411, 16.281], [6.5, 9.22, 16.128], [6.877, 1.85, 16.295], [4.437, 5.641, 16.231], [2.489, -0.408, 16.234], [4.705, 0.688, 16.095], [6.633, 6.769, 16.272], [8.846, 7.894, 16.192], [4.601, 3.154, 16.285], [6.771, 4.308, 16.238], [10.19, 7.503, 18.23], [1.516, 0.578, 18.284], [8.114, 3.928, 18.289], [5.657, 7.746, 18.321], [6.023, 0.343, 18.227], [3.583, 4.149, 18.318], [7.836, 8.862, 18.228], [3.844, -0.788, 18.263], [5.778, 5.278, 18.286], [7.985, 6.408, 18.32], [3.726, 1.666, 18.218], [5.919, 2.82, 18.344], [9.321, 6.024, 20.374], [6.855, 9.827, 20.31], [7.256, 2.429, 20.386], [4.789, 6.241, 20.352], [5.173, -1.148, 20.348], [2.715, 2.637, 20.299], [6.992, 7.372, 20.389], [9.186, 8.473, 20.297], [4.915, 3.785, 20.385], [7.115, 4.893, 20.346], [2.854, 0.182, 20.328], [5.041, 1.306, 20.318]]}}, {"contact_face": "(001)", "contact_strains_percent": [1.1, 0.0], "area_angstrom2": 58.5, "formula": "Al63N63Ni33Zn40", "electron_barrier_eV": 3.32, "hole_barrier_eV": 2.29, "interface_energy_J_per_m2": 1.96, "rough_electron_barrier_at_the_opposite_face_eV": 2.36, "k_mesh": [6, 4, 1], "largest_force_eV_per_angstrom": 0.017, "relaxation_settled": true, "thickest_mixed_layer_angstrom": 0.0, "contact_atoms": 73, "contact_atoms_over_3.6_angstrom_from_the_semiconductors": 56, "structure_from_the_learned_potential": {"lattice_angstrom": [[4.659, 2.69, 0.0], [-7.765, 8.069, 0.0], [2.689, -2.034, 37.771]], "species": ["Zn", "Zn", "Zn", "Zn", "Zn", "Zn", "Zn", "Zn", "Ni", "Ni", "Ni", "Ni", "Ni", "Ni", "Ni", "Ni", "Zn", "Zn", "Zn", "Zn", "Zn", "Zn", "Zn", "Zn", "Ni", "Al", "Al", "Al", "Al", "Al", "Al", "Al", "N", "N", "N", "N", "N", "N", "N", "Al", "Al", "Al", "Al", "Al", "Al", "Al", "N", "N", "N", "N", "N", "N", "N", "Al", "Al", "Al", "Al", "Al", "Al", "Al", "N", "N", "N", "N", "N", "N", "N", "Al", "Al", "Al", "Al", "Al", "Al", "Al", "N", "N", "N", "N", "N", "N", "N", "Al", "Al", "Al", "Al", "Al", "Al", "Al", "N", "N", "N", "N", "N", "N", "N", "Al", "Al", "Al", "Al", "Al", "Al", "Al", "N", "N", "N", "N", "N", "N", "N", "Al", "Al", "Al", "Al", "Al", "Al", "Al", "N", "N", "N", "N", "N", "N", "N", "Al", "Al", "Al", "Al", "Al", "Al", "Al", "N", "N", "N", "N", "N", "N", "N", "Al", "Al", "Al", "Al", "Al", "Al", "Al", "N", "N", "N", "N", "N", "N", "N", "Zn", "Zn", "Zn", "Zn", "Zn", "Zn", "Zn", "Zn", "Ni", "Ni", "Ni", "Ni", "Ni", "Ni", "Ni", "Ni", "Zn", "Zn", "Zn", "Zn", "Zn", "Zn", "Zn", "Zn", "Ni", "Ni", "Ni", "Ni", "Ni", "Ni", "Ni", "Ni", "Zn", "Zn", "Zn", "Zn", "Zn", "Zn", "Zn", "Zn", "Ni", "Ni", "Ni", "Ni", "Ni", "Ni", "Ni", "Ni"], "cartesian_positions_angstrom": [[-3.82, 7.419, -16.119], [-0.145, 6.435, -16.121], [-2.465, 5.088, -16.113], [-1.488, 8.774, -16.111], [2.578, 1.734, -16.017], [1.235, 4.06, -16.017], [0.238, 0.39, -15.987], [-1.098, 2.705, -15.987], [-4.31, 5.578, -14.534], [-1.982, 6.928, -14.534], [-3.311, 9.204, -14.522], [-3.004, 3.292, -14.524], [-5.617, 7.878, -14.497], [-0.645, 4.648, -14.498], [0.77, 2.239, -14.392], [3.028, 3.542, -14.306], [-1.141, 2.876, -12.938], [0.367, 0.267, -12.937], [-1.477, 8.734, -12.88], [-2.493, 5.116, -12.88], [2.658, 1.527, -12.825], [1.098, 4.233, -12.827], [-3.77, 7.366, -12.813], [-0.166, 6.504, -12.809], [3.104, 3.585, -11.729], [-4.631, 8.057, -10.281], [0.003, 5.408, -10.283], [-1.541, 8.057, -10.27], [-3.11, 5.393, -10.264], [-3.073, 10.719, -10.216], [-1.571, 2.735, -10.214], [1.525, 2.672, -10.22], [-0.007, 3.606, -9.676], [-6.198, 8.949, -9.674], [3.11, 3.588, -9.672], [-4.66, 6.272, -9.658], [-1.556, 6.276, -9.657], [-3.093, 8.949, -9.652], [-3.114, 3.603, -9.652], [-4.658, 6.273, -7.742], [-1.555, 6.279, -7.742], [-6.202, 8.956, -7.738], [-0.003, 3.6, -7.739], [-3.1, 8.953, -7.736], [3.109, 3.587, -7.729], [-3.114, 3.597, -7.735], [1.552, 2.688, -7.196], [-3.105, 10.756, -7.189], [-1.554, 2.691, -7.19], [-0.002, 5.383, -7.175], [-4.656, 8.066, -7.176], [-1.548, 8.067, -7.172], [-3.105, 5.384, -7.172], [-4.657, 8.067, -5.26], [-3.105, 5.382, -5.259], [-1.55, 8.068, -5.259], [-1.553, 2.691, -5.263], [-0.0, 5.382, -5.259], [0.002, -0.002, -5.263], [1.552, 2.689, -5.265], [1.552, 0.896, -4.694], [-4.659, 6.276, -4.686], [-3.105, 8.966, -4.69], [-3.105, 3.586, -4.69], [-1.552, 6.276, -4.686], [3.105, 3.585, -4.697], [0.0, 3.585, -4.694], [1.553, 0.897, -2.781], [-4.659, 6.276, -2.781], [-3.106, 8.966, -2.781], [-3.106, 3.586, -2.781], [-1.553, 6.276, -2.781], [3.106, 3.586, -2.781], [0.0, 3.586, -2.781], [-4.659, 8.069, -2.193], [-3.106, 5.38, -2.193], [-1.553, 8.069, -2.193], [-1.553, 2.69, -2.193], [0.0, 5.38, -2.193], [0.0, 0.0, -2.193], [1.553, 2.69, -2.193], [-4.659, 8.069, -0.294], [-3.106, 5.38, -0.294], [-1.553, 8.069, -0.294], [-1.553, 2.69, -0.294], [0.0, 5.38, -0.294], [0.0, 0.0, -0.294], [1.553, 2.69, -0.294], [1.553, 0.897, 0.294], [-4.659, 6.276, 0.294], [-3.106, 8.966, 0.294], [-3.106, 3.586, 0.294], [-1.553, 6.276, 0.294], [3.106, 3.586, 0.294], [0.0, 3.586, 0.294], [1.553, 0.897, 2.193], [-4.659, 6.276, 2.193], [-3.106, 8.966, 2.193], [-3.106, 3.586, 2.193], [-1.553, 6.276, 2.193], [3.106, 3.586, 2.193], [0.0, 3.586, 2.193], [-4.659, 8.069, 2.781], [-3.106, 5.38, 2.781], [-1.553, 8.069, 2.781], [-1.553, 2.69, 2.781], [0.0, 5.38, 2.781], [0.0, 0.0, 2.781], [1.553, 2.69, 2.781], [-4.659, 8.069, 4.683], [-3.106, 5.38, 4.682], [-1.552, 8.07, 4.68], [-1.552, 2.69, 4.681], [0.0, 5.379, 4.681], [0.001, -0.001, 4.68], [1.554, 2.688, 4.682], [1.552, 0.894, 5.279], [-4.66, 6.276, 5.279], [-3.105, 8.965, 5.276], [-3.106, 3.586, 5.272], [-1.553, 6.278, 5.273], [3.108, 3.585, 5.273], [0.001, 3.585, 5.273], [-3.106, 8.966, 7.17], [3.106, 3.586, 7.169], [-1.553, 6.276, 7.169], [0.002, 3.585, 7.17], [-3.106, 3.588, 7.17], [-4.659, 6.278, 7.18], [-6.21, 8.965, 7.18], [1.558, 2.69, 7.762], [-3.103, 5.382, 7.762], [-1.554, 2.688, 7.764], [-0.002, 5.379, 7.763], [-4.651, 8.073, 7.772], [-1.559, 8.068, 7.781], [-3.11, 10.754, 7.782], [-1.549, 2.701, 9.655], [0.014, 5.375, 9.654], [1.565, 2.688, 9.656], [-3.1, 5.389, 9.656], [-4.648, 8.073, 9.669], [-1.54, 8.07, 9.673], [0.008, 0.008, 9.674], [-6.202, 8.964, 10.22], [-4.654, 6.283, 10.22], [0.01, 3.575, 10.229], [-3.11, 3.599, 10.231], [-1.547, 6.264, 10.285], [3.1, 3.594, 10.289], [-3.108, 8.962, 10.345], [0.147, 3.18, 12.188], [-3.392, 3.928, 12.188], [-4.797, 6.359, 12.194], [-6.214, 8.816, 12.194], [-1.227, 5.545, 12.204], [2.626, 4.248, 12.206], [-2.552, 7.817, 12.24], [-3.836, 10.041, 12.245], [0.706, 4.9, 13.811], [-1.619, 3.552, 13.811], [-3.011, 5.888, 13.812], [-0.624, 7.271, 13.813], [-0.232, 1.215, 13.815], [2.032, 2.528, 13.815], [-6.624, 6.942, 13.816], [-4.39, 8.231, 13.819], [-3.855, 10.107, 15.376], [-2.497, 7.756, 15.376], [-1.137, 5.403, 15.398], [2.552, 4.393, 15.398], [-3.464, 4.053, 15.416], [0.219, 3.054, 15.419], [-4.824, 6.406, 15.425], [-6.187, 8.767, 15.426], [-2.021, 9.596, 16.966], [-0.266, 1.182, 16.978], [-1.622, 3.551, 16.995], [-2.978, 5.92, 16.978], [-4.328, 8.264, 16.968], [2.081, 2.537, 16.978], [0.708, 4.897, 16.995], [-0.665, 7.254, 16.977], [-2.502, 7.77, 18.568], [-3.844, 10.093, 18.568], [2.564, 4.37, 18.559], [-3.478, 4.08, 18.553], [-4.834, 6.424, 18.554], [-6.175, 8.747, 18.553], [0.237, 3.024, 18.552], [-1.149, 5.422, 18.559], [-2.001, 9.606, 20.169], [-0.239, 1.168, 20.142], [-1.618, 3.548, 20.086], [-3.002, 5.934, 20.143], [-4.345, 8.253, 20.16], [2.084, 2.504, 20.142], [0.708, 4.897, 20.086], [-0.663, 7.281, 20.143]]}, "structure_relaxed_in_r2scan": {"lattice_angstrom": [[4.659, 2.69, 0.0], [-7.765, 8.069, 0.0], [2.705, -2.009, 37.795]], "species": ["Zn", "Zn", "Zn", "Zn", "Zn", "Zn", "Zn", "Zn", "Ni", "Ni", "Ni", "Ni", "Ni", "Ni", "Ni", "Ni", "Zn", "Zn", "Zn", "Zn", "Zn", "Zn", "Zn", "Zn", "Ni", "Al", "Al", "Al", "Al", "Al", "Al", "Al", "N", "N", "N", "N", "N", "N", "N", "Al", "Al", "Al", "Al", "Al", "Al", "Al", "N", "N", "N", "N", "N", "N", "N", "Al", "Al", "Al", "Al", "Al", "Al", "Al", "N", "N", "N", "N", "N", "N", "N", "Al", "Al", "Al", "Al", "Al", "Al", "Al", "N", "N", "N", "N", "N", "N", "N", "Al", "Al", "Al", "Al", "Al", "Al", "Al", "N", "N", "N", "N", "N", "N", "N", "Al", "Al", "Al", "Al", "Al", "Al", "Al", "N", "N", "N", "N", "N", "N", "N", "Al", "Al", "Al", "Al", "Al", "Al", "Al", "N", "N", "N", "N", "N", "N", "N", "Al", "Al", "Al", "Al", "Al", "Al", "Al", "N", "N", "N", "N", "N", "N", "N", "Al", "Al", "Al", "Al", "Al", "Al", "Al", "N", "N", "N", "N", "N", "N", "N", "Zn", "Zn", "Zn", "Zn", "Zn", "Zn", "Zn", "Zn", "Ni", "Ni", "Ni", "Ni", "Ni", "Ni", "Ni", "Ni", "Zn", "Zn", "Zn", "Zn", "Zn", "Zn", "Zn", "Zn", "Ni", "Ni", "Ni", "Ni", "Ni", "Ni", "Ni", "Ni", "Zn", "Zn", "Zn", "Zn", "Zn", "Zn", "Zn", "Zn", "Ni", "Ni", "Ni", "Ni", "Ni", "Ni", "Ni", "Ni"], "cartesian_positions_angstrom": [[-3.853, 7.396, -16.139], [-0.174, 6.406, -16.141], [-2.482, 5.062, -16.134], [-1.51, 8.758, -16.133], [2.546, 1.708, -16.029], [1.205, 4.032, -16.032], [0.22, 0.372, -16.0], [-1.115, 2.682, -16.0], [-4.334, 5.547, -14.542], [-2.015, 6.91, -14.544], [-3.329, 9.179, -14.543], [-3.028, 3.277, -14.543], [-5.641, 7.85, -14.491], [-0.674, 4.63, -14.495], [0.745, 2.216, -14.38], [3.005, 3.523, -14.338], [-1.186, 2.852, -12.946], [0.328, 0.229, -12.946], [-1.504, 8.678, -12.883], [-2.546, 5.11, -12.884], [2.629, 1.521, -12.826], [1.082, 4.195, -12.829], [-3.824, 7.364, -12.82], [-0.19, 6.444, -12.817], [3.088, 3.573, -11.726], [-4.624, 8.069, -10.301], [0.014, 5.412, -10.301], [-1.534, 8.068, -10.299], [-3.099, 5.398, -10.297], [-3.073, 10.722, -10.238], [-1.569, 2.739, -10.243], [1.518, 2.671, -10.245], [-0.007, 3.61, -9.669], [-6.196, 8.95, -9.668], [3.11, 3.591, -9.659], [-4.65, 6.279, -9.667], [-1.548, 6.284, -9.665], [-3.086, 8.953, -9.649], [-3.109, 3.611, -9.65], [-4.654, 6.277, -7.763], [-1.551, 6.282, -7.762], [-6.202, 8.96, -7.756], [-0.001, 3.6, -7.756], [-3.097, 8.959, -7.751], [3.11, 3.59, -7.752], [-3.109, 3.599, -7.752], [1.554, 2.692, -7.185], [-3.104, 10.761, -7.177], [-1.551, 2.693, -7.177], [0.001, 5.386, -7.169], [-4.654, 8.069, -7.169], [-1.545, 8.071, -7.166], [-3.101, 5.387, -7.166], [-4.656, 8.069, -5.266], [-3.103, 5.384, -5.266], [-1.548, 8.07, -5.266], [-1.552, 2.692, -5.269], [0.0, 5.383, -5.267], [0.002, 0.0, -5.269], [1.553, 2.691, -5.272], [1.554, 0.899, -4.687], [-4.657, 6.278, -4.681], [-3.104, 8.968, -4.684], [-3.104, 3.588, -4.684], [-1.551, 6.278, -4.681], [3.106, 3.587, -4.688], [0.002, 3.587, -4.687], [1.553, 0.897, -2.781], [-4.659, 6.276, -2.781], [-3.106, 8.966, -2.781], [-3.106, 3.586, -2.781], [-1.553, 6.276, -2.781], [3.106, 3.586, -2.781], [0.0, 3.586, -2.781], [-4.659, 8.069, -2.193], [-3.106, 5.38, -2.193], [-1.553, 8.069, -2.193], [-1.553, 2.69, -2.193], [0.0, 5.38, -2.193], [0.0, 0.0, -2.193], [1.553, 2.69, -2.193], [-4.659, 8.069, -0.294], [-3.106, 5.38, -0.294], [-1.553, 8.069, -0.294], [-1.553, 2.69, -0.294], [0.0, 5.38, -0.294], [0.0, 0.0, -0.294], [1.553, 2.69, -0.294], [1.553, 0.897, 0.294], [-4.659, 6.276, 0.294], [-3.106, 8.966, 0.294], [-3.106, 3.586, 0.294], [-1.553, 6.276, 0.294], [3.106, 3.586, 0.294], [0.0, 3.586, 0.294], [1.553, 0.897, 2.193], [-4.659, 6.276, 2.193], [-3.106, 8.966, 2.193], [-3.106, 3.586, 2.193], [-1.553, 6.276, 2.193], [3.106, 3.586, 2.193], [0.0, 3.586, 2.193], [-4.659, 8.069, 2.781], [-3.106, 5.38, 2.781], [-1.553, 8.069, 2.781], [-1.553, 2.69, 2.781], [0.0, 5.38, 2.781], [0.0, 0.0, 2.781], [1.553, 2.69, 2.781], [-4.659, 8.069, 4.687], [-3.106, 5.381, 4.686], [-1.552, 8.07, 4.683], [-1.552, 2.689, 4.684], [0.001, 5.38, 4.684], [0.002, -0.001, 4.683], [1.555, 2.687, 4.686], [1.553, 0.893, 5.273], [-4.661, 6.277, 5.273], [-3.105, 8.966, 5.27], [-3.105, 3.588, 5.263], [-1.552, 6.279, 5.266], [3.109, 3.585, 5.266], [0.002, 3.585, 5.263], [-3.106, 8.965, 7.174], [3.108, 3.585, 7.17], [-1.552, 6.277, 7.17], [0.005, 3.583, 7.166], [-3.105, 3.59, 7.166], [-4.66, 6.279, 7.181], [-6.209, 8.962, 7.182], [1.559, 2.687, 7.744], [-3.104, 5.384, 7.743], [-1.553, 2.691, 7.74], [0.002, 5.377, 7.74], [-4.651, 8.073, 7.762], [-1.558, 8.068, 7.771], [-3.109, 10.754, 7.772], [-1.551, 2.708, 9.642], [0.018, 5.369, 9.642], [1.566, 2.685, 9.65], [-3.102, 5.39, 9.649], [-4.649, 8.073, 9.674], [-1.539, 8.067, 9.678], [0.007, 0.01, 9.68], [-6.2, 8.964, 10.209], [-4.654, 6.285, 10.208], [0.014, 3.569, 10.2], [-3.113, 3.604, 10.202], [-1.538, 6.251, 10.248], [3.093, 3.608, 10.253], [-3.106, 8.962, 10.334], [0.141, 3.187, 12.164], [-3.39, 3.923, 12.164], [-4.797, 6.359, 12.188], [-6.215, 8.816, 12.188], [-1.239, 5.563, 12.179], [2.635, 4.231, 12.18], [-2.561, 7.833, 12.274], [-3.827, 10.028, 12.28], [0.701, 4.903, 13.772], [-1.623, 3.55, 13.773], [-3.011, 5.879, 13.796], [-0.62, 7.262, 13.789], [-0.24, 1.229, 13.79], [2.021, 2.537, 13.797], [-6.618, 6.947, 13.816], [-4.403, 8.229, 13.826], [-3.864, 10.121, 15.351], [-2.494, 7.749, 15.352], [-1.137, 5.395, 15.374], [2.541, 4.402, 15.374], [-3.462, 4.041, 15.398], [0.208, 3.066, 15.401], [-4.822, 6.391, 15.414], [-6.203, 8.78, 15.415], [-2.03, 9.597, 16.921], [-0.283, 1.198, 16.954], [-1.627, 3.554, 16.978], [-2.976, 5.916, 16.954], [-4.333, 8.267, 16.927], [2.073, 2.547, 16.956], [0.702, 4.897, 16.98], [-0.666, 7.239, 16.954], [-2.507, 7.777, 18.548], [-3.843, 10.092, 18.548], [2.557, 4.374, 18.557], [-3.484, 4.08, 18.547], [-4.846, 6.426, 18.53], [-6.185, 8.741, 18.531], [0.229, 3.026, 18.547], [-1.155, 5.421, 18.556], [-2.006, 9.608, 20.175], [-0.241, 1.163, 20.144], [-1.624, 3.547, 20.093], [-3.015, 5.945, 20.133], [-4.354, 8.255, 20.148], [2.077, 2.498, 20.131], [0.696, 4.904, 20.091], [-0.674, 7.291, 20.144]]}}, {"contact_face": "(001)", "contact_strains_percent": [0.0, -3.8], "area_angstrom2": 41.8, "formula": "Al45N45Ni20Zn24", "electron_barrier_eV": 3.29, "hole_barrier_eV": 2.32, "interface_energy_J_per_m2": 2.0, "rough_electron_barrier_at_the_opposite_face_eV": 2.06, "k_mesh": [6, 4, 1], "largest_force_eV_per_angstrom": 0.062, "relaxation_settled": true, "thickest_mixed_layer_angstrom": 0.0, "contact_atoms": 44, "contact_atoms_over_3.6_angstrom_from_the_semiconductors": 30, "structure_from_the_learned_potential": {"lattice_angstrom": [[4.659, 2.69, 0.0], [-6.212, 5.38, 0.0], [0.485, -3.595, 35.144]], "species": ["Ni", "Ni", "Ni", "Ni", "Ni", "Ni", "Zn", "Zn", "Zn", "Zn", "Zn", "Zn", "Ni", "Ni", "Al", "Al", "Al", "Al", "Al", "N", "N", "N", "N", "N", "Al", "Al", "Al", "Al", "Al", "N", "N", "N", "N", "N", "Al", "Al", "Al", "Al", "Al", "N", "N", "N", "N", "N", "Al", "Al", "Al", "Al", "Al", "N", "N", "N", "N", "N", "Al", "Al", "Al", "Al", "Al", "N", "N", "N", "N", "N", "Al", "Al", "Al", "Al", "Al", "N", "N", "N", "N", "N", "Al", "Al", "Al", "Al", "Al", "N", "N", "N", "N", "N", "Al", "Al", "Al", "Al", "Al", "N", "N", "N", "N", "N", "Al", "Al", "Al", "Al", "Al", "N", "N", "N", "N", "N", "Zn", "Zn", "Zn", "Zn", "Zn", "Zn", "Ni", "Ni", "Ni", "Ni", "Ni", "Ni", "Zn", "Zn", "Zn", "Zn", "Zn", "Zn", "Ni", "Ni", "Ni", "Ni", "Ni", "Ni", "Zn", "Zn", "Zn", "Zn", "Zn", "Zn"], "cartesian_positions_angstrom": [[-4.044, 5.138, -14.74], [-2.758, 2.903, -14.742], [-0.424, 4.236, -14.741], [0.87, 2.005, -14.736], [-1.718, 6.468, -14.671], [3.188, 3.355, -14.67], [0.418, 0.245, -13.11], [0.164, 6.02, -13.095], [-0.922, 2.52, -13.091], [-2.26, 4.631, -13.072], [2.617, 1.515, -13.068], [1.324, 3.808, -13.072], [3.197, 3.407, -11.713], [-1.664, 6.448, -11.712], [0.008, 5.371, -10.324], [-1.556, 2.7, -10.32], [1.536, 2.676, -10.24], [-3.126, 5.372, -10.238], [-6.166, 5.404, -10.064], [-3.109, 3.576, -9.71], [-0.01, 3.588, -9.71], [3.098, 3.604, -9.634], [-1.541, 6.259, -9.633], [1.58, 0.912, -9.617], [-3.106, 3.578, -7.764], [-0.007, 3.591, -7.765], [3.095, 3.598, -7.713], [-1.548, 6.26, -7.713], [-4.643, 6.285, -7.699], [-6.213, 5.378, -7.191], [-1.552, 2.698, -7.185], [0.009, 5.374, -7.185], [-3.101, 5.366, -7.176], [1.544, 2.7, -7.176], [-3.103, 5.372, -5.255], [-1.552, 2.695, -5.262], [0.006, 5.377, -5.262], [-0.001, -0.001, -5.258], [1.548, 2.695, -5.255], [1.554, 0.896, -4.699], [-3.106, 3.583, -4.689], [-1.551, 6.275, -4.697], [3.106, 3.588, -4.697], [-0.002, 3.587, -4.689], [1.553, 0.897, -2.781], [-3.106, 3.586, -2.781], [-1.553, 6.276, -2.781], [3.106, 3.586, -2.781], [0.0, 3.586, -2.781], [-3.106, 5.38, -2.193], [-1.553, 2.69, -2.193], [0.0, 5.38, -2.193], [0.0, 0.0, -2.193], [1.553, 2.69, -2.193], [-3.106, 5.38, -0.294], [-1.553, 2.69, -0.294], [0.0, 5.38, -0.294], [0.0, 0.0, -0.294], [1.553, 2.69, -0.294], [1.553, 0.897, 0.294], [-3.106, 3.586, 0.294], [-1.553, 6.276, 0.294], [3.106, 3.586, 0.294], [0.0, 3.586, 0.294], [1.553, 0.897, 2.193], [-3.106, 3.586, 2.193], [-1.553, 6.276, 2.193], [3.106, 3.586, 2.193], [0.0, 3.586, 2.193], [-3.106, 5.38, 2.781], [-1.553, 2.69, 2.781], [0.0, 5.38, 2.781], [0.0, 0.0, 2.781], [1.553, 2.69, 2.781], [-3.105, 5.379, 4.681], [-1.553, 2.689, 4.681], [0.001, 5.38, 4.678], [0.0, 0.0, 4.681], [1.554, 2.69, 4.678], [1.553, 0.898, 5.275], [-3.107, 3.585, 5.279], [-1.552, 6.275, 5.274], [3.105, 3.585, 5.279], [0.001, 3.586, 5.272], [-0.0, 3.586, 7.164], [-1.552, 6.276, 7.169], [1.553, 0.897, 7.17], [3.106, 3.588, 7.178], [-3.105, 3.586, 7.178], [-3.105, 5.383, 7.765], [-1.546, 2.694, 7.768], [-1.55, 8.067, 7.766], [-0.003, 5.373, 7.779], [1.546, 2.69, 7.778], [-3.095, 5.382, 9.656], [0.008, 0.005, 9.656], [-1.542, 2.694, 9.661], [0.01, 5.385, 9.668], [1.564, 2.693, 9.667], [-3.097, 3.586, 10.217], [3.11, 3.592, 10.219], [-4.655, 6.27, 10.269], [-1.555, 6.28, 10.275], [-0.003, 3.583, 10.342], [-3.076, 3.389, 12.195], [2.935, 3.735, 12.196], [-4.406, 5.68, 12.21], [-1.963, 6.823, 12.213], [0.526, 2.493, 12.247], [-0.707, 4.628, 12.251], [2.405, 2.007, 13.848], [-0.178, 6.489, 13.846], [0.038, 0.637, 13.849], [-2.556, 5.12, 13.849], [1.138, 4.26, 13.852], [-1.284, 2.862, 13.856], [-0.715, 4.683, 15.481], [0.575, 2.446, 15.488], [-2.008, 6.921, 15.501], [-4.348, 5.586, 15.503], [2.905, 3.782, 15.526], [-3.055, 3.341, 15.522], [-0.202, 6.468, 17.147], [0.064, 0.648, 17.14], [-1.23, 2.898, 17.122], [-2.523, 5.13, 17.121], [2.384, 1.991, 17.14], [1.082, 4.236, 17.147], [-0.737, 4.674, 18.798], [-2.016, 6.914, 18.775], [2.91, 3.799, 18.769], [-3.029, 3.349, 18.789], [-4.328, 5.577, 18.773], [0.564, 2.444, 18.777]]}, "structure_relaxed_in_r2scan": {"lattice_angstrom": [[4.659, 2.69, 0.0], [-6.212, 5.38, 0.0], [0.488, -3.592, 35.206]], "species": ["Ni", "Ni", "Ni", "Ni", "Ni", "Ni", "Zn", "Zn", "Zn", "Zn", "Zn", "Zn", "Ni", "Ni", "Al", "Al", "Al", "Al", "Al", "N", "N", "N", "N", "N", "Al", "Al", "Al", "Al", "Al", "N", "N", "N", "N", "N", "Al", "Al", "Al", "Al", "Al", "N", "N", "N", "N", "N", "Al", "Al", "Al", "Al", "Al", "N", "N", "N", "N", "N", "Al", "Al", "Al", "Al", "Al", "N", "N", "N", "N", "N", "Al", "Al", "Al", "Al", "Al", "N", "N", "N", "N", "N", "Al", "Al", "Al", "Al", "Al", "N", "N", "N", "N", "N", "Al", "Al", "Al", "Al", "Al", "N", "N", "N", "N", "N", "Al", "Al", "Al", "Al", "Al", "N", "N", "N", "N", "N", "Zn", "Zn", "Zn", "Zn", "Zn", "Zn", "Ni", "Ni", "Ni", "Ni", "Ni", "Ni", "Zn", "Zn", "Zn", "Zn", "Zn", "Zn", "Ni", "Ni", "Ni", "Ni", "Ni", "Ni", "Zn", "Zn", "Zn", "Zn", "Zn", "Zn"], "cartesian_positions_angstrom": [[-4.059, 5.136, -14.782], [-2.773, 2.9, -14.79], [-0.428, 4.227, -14.79], [0.864, 1.994, -14.78], [-1.727, 6.469, -14.734], [3.18, 3.345, -14.732], [0.401, 0.236, -13.142], [0.144, 6.001, -13.131], [-0.945, 2.511, -13.134], [-2.275, 4.638, -13.12], [2.617, 1.513, -13.105], [1.324, 3.787, -13.112], [3.186, 3.407, -11.734], [-1.673, 6.437, -11.735], [0.01, 5.375, -10.349], [-1.552, 2.7, -10.346], [1.534, 2.68, -10.277], [-3.125, 5.37, -10.274], [-6.166, 5.406, -10.109], [-3.106, 3.576, -9.703], [-0.01, 3.592, -9.703], [3.102, 3.604, -9.625], [-1.539, 6.263, -9.626], [1.58, 0.913, -9.62], [-3.105, 3.579, -7.784], [-0.006, 3.592, -7.784], [3.098, 3.597, -7.737], [-1.547, 6.264, -7.737], [-4.643, 6.286, -7.724], [-6.211, 5.38, -7.173], [-1.552, 2.699, -7.173], [0.008, 5.376, -7.173], [-3.101, 5.368, -7.166], [1.546, 2.7, -7.166], [-3.103, 5.373, -5.262], [-1.552, 2.696, -5.268], [0.006, 5.378, -5.268], [-0.001, -0.0, -5.263], [1.549, 2.695, -5.262], [1.554, 0.898, -4.689], [-3.105, 3.585, -4.681], [-1.551, 6.275, -4.688], [3.106, 3.589, -4.688], [-0.001, 3.588, -4.681], [1.553, 0.897, -2.781], [-3.106, 3.586, -2.781], [-1.553, 6.276, -2.781], [3.106, 3.586, -2.781], [0.0, 3.586, -2.781], [-3.106, 5.38, -2.193], [-1.553, 2.69, -2.193], [0.0, 5.38, -2.193], [0.0, 0.0, -2.193], [1.553, 2.69, -2.193], [-3.106, 5.38, -0.294], [-1.553, 2.69, -0.294], [0.0, 5.38, -0.294], [0.0, 0.0, -0.294], [1.553, 2.69, -0.294], [1.553, 0.897, 0.294], [-3.106, 3.586, 0.294], [-1.553, 6.276, 0.294], [3.106, 3.586, 0.294], [0.0, 3.586, 0.294], [1.553, 0.897, 2.193], [-3.106, 3.586, 2.193], [-1.553, 6.276, 2.193], [3.106, 3.586, 2.193], [0.0, 3.586, 2.193], [-3.106, 5.38, 2.781], [-1.553, 2.69, 2.781], [0.0, 5.38, 2.781], [0.0, 0.0, 2.781], [1.553, 2.69, 2.781], [-3.105, 5.379, 4.688], [-1.553, 2.69, 4.688], [0.001, 5.38, 4.684], [0.0, 0.001, 4.688], [1.554, 2.691, 4.684], [1.554, 0.899, 5.265], [-3.106, 3.585, 5.271], [-1.55, 6.276, 5.266], [3.105, 3.587, 5.27], [0.002, 3.588, 5.264], [0.002, 3.587, 7.167], [-1.55, 6.277, 7.172], [1.555, 0.898, 7.171], [3.106, 3.589, 7.18], [-3.104, 3.585, 7.18], [-3.103, 5.381, 7.744], [-1.544, 2.695, 7.751], [-1.55, 8.071, 7.744], [-0.003, 5.374, 7.763], [1.548, 2.69, 7.762], [-3.093, 5.379, 9.651], [0.007, 0.011, 9.65], [-1.541, 2.697, 9.663], [0.008, 5.386, 9.672], [1.564, 2.692, 9.67], [-3.094, 3.584, 10.196], [3.109, 3.597, 10.197], [-4.648, 6.262, 10.235], [-1.559, 6.293, 10.236], [0.001, 3.584, 10.319], [-3.079, 3.394, 12.183], [2.939, 3.729, 12.182], [-4.415, 5.695, 12.199], [-1.954, 6.804, 12.196], [0.522, 2.498, 12.281], [-0.701, 4.614, 12.287], [2.412, 2.009, 13.837], [-0.18, 6.491, 13.832], [0.029, 0.625, 13.838], [-2.566, 5.121, 13.837], [1.148, 4.266, 13.849], [-1.3, 2.85, 13.855], [-0.719, 4.681, 15.47], [0.572, 2.443, 15.478], [-2.01, 6.916, 15.503], [-4.353, 5.584, 15.5], [2.901, 3.775, 15.536], [-3.062, 3.341, 15.525], [-0.21, 6.467, 17.145], [0.059, 0.651, 17.141], [-1.233, 2.901, 17.113], [-2.527, 5.127, 17.114], [2.379, 1.982, 17.142], [1.075, 4.23, 17.144], [-0.742, 4.673, 18.794], [-2.022, 6.909, 18.775], [2.903, 3.798, 18.767], [-3.036, 3.343, 18.784], [-4.332, 5.569, 18.774], [0.556, 2.443, 18.778]]}}, {"contact_face": "(100)", "contact_strains_percent": [0.0, -2.8], "area_angstrom2": 33.4, "formula": "Al36N36Ni18Zn20", "electron_barrier_eV": 3.86, "hole_barrier_eV": 1.75, "interface_energy_J_per_m2": 2.14, "rough_electron_barrier_at_the_opposite_face_eV": 1.56, "k_mesh": [6, 6, 1], "largest_force_eV_per_angstrom": 0.007, "relaxation_settled": true, "thickest_mixed_layer_angstrom": 0.0, "contact_atoms": 38, "contact_atoms_over_3.6_angstrom_from_the_semiconductors": 28, "structure_from_the_learned_potential": {"lattice_angstrom": [[6.212, 0.0, 0.0], [3.106, 5.38, 0.0], [-3.109, -1.433, 36.471]], "species": ["Ni", "Ni", "Ni", "Ni", "Zn", "Zn", "Zn", "Zn", "Ni", "Ni", "Al", "Al", "Al", "Al", "N", "N", "N", "N", "Al", "Al", "Al", "Al", "N", "N", "N", "N", "Al", "Al", "Al", "Al", "N", "N", "N", "N", "Al", "Al", "Al", "Al", "N", "N", "N", "N", "Al", "Al", "Al", "Al", "N", "N", "N", "N", "Al", "Al", "Al", "Al", "N", "N", "N", "N", "Al", "Al", "Al", "Al", "N", "N", "N", "N", "Al", "Al", "Al", "Al", "N", "N", "N", "N", "Al", "Al", "Al", "Al", "N", "N", "N", "N", "Zn", "Zn", "Zn", "Zn", "Ni", "Ni", "Ni", "Ni", "Zn", "Zn", "Zn", "Zn", "Ni", "Ni", "Ni", "Ni", "Zn", "Zn", "Zn", "Zn", "Ni", "Ni", "Ni", "Ni", "Zn", "Zn", "Zn", "Zn"], "cartesian_positions_angstrom": [[7.767, 3.657, -14.401], [4.661, 3.657, -14.401], [1.554, 0.988, -14.332], [4.66, 0.988, -14.332], [6.215, 4.927, -13.0], [3.109, 4.927, -13.0], [3.108, 2.399, -12.928], [6.214, 2.399, -12.928], [4.662, 0.937, -11.798], [1.556, 0.937, -11.798], [4.66, 2.712, -10.238], [7.766, 2.712, -10.238], [3.108, 5.347, -10.221], [6.214, 5.347, -10.221], [4.66, 0.893, -9.669], [1.554, 0.893, -9.669], [3.107, 3.582, -9.653], [6.213, 3.582, -9.653], [4.66, 0.899, -7.725], [1.554, 0.899, -7.725], [3.106, 3.584, -7.724], [6.212, 3.584, -7.724], [3.107, 0.002, -7.188], [6.213, 0.002, -7.188], [4.66, 2.687, -7.181], [1.554, 2.687, -7.181], [0.001, 0.0, -5.256], [7.766, 2.689, -5.255], [6.213, 5.38, -5.256], [4.66, 2.689, -5.255], [4.659, 0.895, -4.697], [6.212, 3.586, -4.698], [1.553, 0.895, -4.697], [3.106, 3.586, -4.698], [4.659, 0.897, -2.781], [6.212, 3.586, -2.781], [1.553, 0.897, -2.781], [3.106, 3.586, -2.781], [0.0, 0.0, -2.193], [7.765, 2.69, -2.193], [6.212, 5.38, -2.193], [4.659, 2.69, -2.193], [0.0, 0.0, -0.294], [7.765, 2.69, -0.294], [6.212, 5.38, -0.294], [4.659, 2.69, -0.294], [4.659, 0.897, 0.294], [6.212, 3.586, 0.294], [1.553, 0.897, 0.294], [3.106, 3.586, 0.294], [4.659, 0.897, 2.193], [6.212, 3.586, 2.193], [1.553, 0.897, 2.193], [3.106, 3.586, 2.193], [0.0, 0.0, 2.781], [7.765, 2.69, 2.781], [6.212, 5.38, 2.781], [4.659, 2.69, 2.781], [0.001, 0.001, 4.685], [7.766, 2.689, 4.681], [6.213, 5.38, 4.685], [4.66, 2.689, 4.681], [4.659, 0.898, 5.274], [6.212, 3.584, 5.269], [1.553, 0.898, 5.274], [3.106, 3.584, 5.269], [3.106, 3.584, 7.169], [6.212, 3.584, 7.169], [1.554, 0.9, 7.178], [4.659, 0.9, 7.178], [3.106, 5.374, 7.754], [6.212, 5.374, 7.754], [4.659, 2.695, 7.771], [7.765, 2.695, 7.771], [3.108, 5.36, 9.646], [6.214, 5.36, 9.646], [4.66, 2.706, 9.679], [7.766, 2.706, 9.679], [4.66, 0.893, 10.184], [1.554, 0.893, 10.184], [6.212, 3.587, 10.279], [3.106, 3.588, 10.279], [4.662, 0.891, 12.088], [1.556, 0.891, 12.088], [6.211, 3.592, 12.306], [3.105, 3.592, 12.306], [4.656, 2.328, 13.936], [1.55, 2.328, 13.936], [4.656, 4.84, 13.94], [7.76, 4.84, 13.94], [6.209, 0.894, 15.172], [3.103, 0.894, 15.173], [3.103, 3.583, 15.298], [6.209, 3.582, 15.298], [4.656, 2.218, 16.635], [1.55, 2.218, 16.635], [7.762, 4.944, 16.637], [4.656, 4.944, 16.637], [6.21, 0.89, 17.998], [3.104, 0.89, 17.998], [3.104, 3.582, 17.997], [6.21, 3.582, 17.997], [4.657, 2.234, 19.358], [1.551, 2.234, 19.358], [7.763, 4.924, 19.377], [4.657, 4.924, 19.377], [6.211, 0.881, 20.735], [3.105, 0.881, 20.735], [3.105, 3.587, 20.738], [6.211, 3.587, 20.738]]}, "structure_relaxed_in_r2scan": {"lattice_angstrom": [[6.212, 0.0, 0.0], [3.106, 5.38, 0.0], [-3.108, -1.42, 36.512]], "species": ["Ni", "Ni", "Ni", "Ni", "Zn", "Zn", "Zn", "Zn", "Ni", "Ni", "Al", "Al", "Al", "Al", "N", "N", "N", "N", "Al", "Al", "Al", "Al", "N", "N", "N", "N", "Al", "Al", "Al", "Al", "N", "N", "N", "N", "Al", "Al", "Al", "Al", "N", "N", "N", "N", "Al", "Al", "Al", "Al", "N", "N", "N", "N", "Al", "Al", "Al", "Al", "N", "N", "N", "N", "Al", "Al", "Al", "Al", "N", "N", "N", "N", "Al", "Al", "Al", "Al", "N", "N", "N", "N", "Al", "Al", "Al", "Al", "N", "N", "N", "N", "Zn", "Zn", "Zn", "Zn", "Ni", "Ni", "Ni", "Ni", "Zn", "Zn", "Zn", "Zn", "Ni", "Ni", "Ni", "Ni", "Zn", "Zn", "Zn", "Zn", "Ni", "Ni", "Ni", "Ni", "Zn", "Zn", "Zn", "Zn"], "cartesian_positions_angstrom": [[7.765, 3.646, -14.4], [4.659, 3.646, -14.399], [1.554, 0.978, -14.359], [4.66, 0.978, -14.359], [6.212, 4.932, -13.006], [3.106, 4.932, -13.006], [3.107, 2.385, -12.947], [6.213, 2.385, -12.947], [4.659, 0.94, -11.792], [1.553, 0.94, -11.792], [4.659, 2.715, -10.279], [7.765, 2.715, -10.279], [3.106, 5.337, -10.248], [6.212, 5.337, -10.248], [4.659, 0.891, -9.663], [1.553, 0.891, -9.663], [3.106, 3.576, -9.645], [6.212, 3.576, -9.645], [4.659, 0.899, -7.754], [1.553, 0.899, -7.754], [3.106, 3.583, -7.744], [6.212, 3.583, -7.744], [3.106, 0.003, -7.178], [6.212, 0.003, -7.178], [4.659, 2.687, -7.17], [1.553, 2.687, -7.17], [0.0, 0.001, -5.265], [7.765, 2.689, -5.262], [6.212, 5.381, -5.265], [4.659, 2.689, -5.262], [4.659, 0.896, -4.689], [6.212, 3.587, -4.69], [1.553, 0.896, -4.689], [3.106, 3.587, -4.69], [4.659, 0.897, -2.781], [6.212, 3.586, -2.781], [1.553, 0.897, -2.781], [3.106, 3.586, -2.781], [0.0, 0.0, -2.193], [7.765, 2.69, -2.193], [6.212, 5.38, -2.193], [4.659, 2.69, -2.193], [0.0, 0.0, -0.294], [7.765, 2.69, -0.294], [6.212, 5.38, -0.294], [4.659, 2.69, -0.294], [4.659, 0.897, 0.294], [6.212, 3.586, 0.294], [1.553, 0.897, 0.294], [3.106, 3.586, 0.294], [4.659, 0.897, 2.193], [6.212, 3.586, 2.193], [1.553, 0.897, 2.193], [3.106, 3.586, 2.193], [0.0, 0.0, 2.781], [7.765, 2.69, 2.781], [6.212, 5.38, 2.781], [4.659, 2.69, 2.781], [0.0, 0.0, 4.691], [7.765, 2.688, 4.687], [6.212, 5.38, 4.691], [4.659, 2.688, 4.687], [4.659, 0.898, 5.266], [6.212, 3.584, 5.26], [1.553, 0.898, 5.266], [3.106, 3.584, 5.26], [3.106, 3.583, 7.167], [6.212, 3.583, 7.167], [1.553, 0.899, 7.179], [4.659, 0.899, 7.179], [3.106, 5.372, 7.737], [6.212, 5.372, 7.737], [4.659, 2.696, 7.755], [7.765, 2.696, 7.755], [3.106, 5.357, 9.641], [6.212, 5.357, 9.641], [4.659, 2.708, 9.676], [7.765, 2.708, 9.676], [4.659, 0.893, 10.157], [1.553, 0.893, 10.157], [6.212, 3.587, 10.265], [3.106, 3.587, 10.265], [4.66, 0.888, 12.069], [1.555, 0.888, 12.069], [6.212, 3.59, 12.293], [3.106, 3.59, 12.293], [4.658, 2.321, 13.906], [1.552, 2.321, 13.906], [4.658, 4.851, 13.915], [7.763, 4.851, 13.915], [6.211, 0.896, 15.172], [3.105, 0.896, 15.172], [3.105, 3.583, 15.284], [6.211, 3.583, 15.284], [4.658, 2.22, 16.629], [1.552, 2.22, 16.629], [7.764, 4.947, 16.634], [4.658, 4.947, 16.634], [6.21, 0.888, 18.008], [3.104, 0.888, 18.008], [3.105, 3.588, 18.0], [6.211, 3.588, 18.0], [4.658, 2.24, 19.358], [1.552, 2.24, 19.358], [7.764, 4.924, 19.402], [4.658, 4.924, 19.402], [6.211, 0.896, 20.752], [3.105, 0.896, 20.752], [3.104, 3.578, 20.759], [6.21, 3.578, 20.759]]}}], "notes_on_the_results": {"notes": ["the search could add or remove atoms at the chemical potentials given, as if from a reservoir, and the interface energy includes what that gained; had the two crystals been their only source, with pure elements left over, the same cells would give 2.17 J/m², or less if those elements reacted in turn"]}, "run_times": ["structure search with the learned potential PET-MAD, 5 runs (110 to 224 atoms): 627 to 1,336 s each on 16 vCPUs (AMD EPYC).", "r²SCAN relaxation in our DFT code, 4 runs (110 to 224 atoms): 178 to 746 s each on 16 vCPUs (AMD EPYC, Intel Xeon).", "r²SCAN single point in our DFT code (224 atoms): 1,985 s on 16 vCPUs (AMD EPYC).", "r²SCAN single point in our DFT code, 3 runs (110 to 199 atoms): 127 to 373 s each on 16 vCPUs (AMD EPYC)."]}